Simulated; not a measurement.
{"formula": "Cs2NaSbCl6", "space_group": "Fm-3m", "property": "band gap", "method": {"name": "HSE06, without phonons or spin–orbit coupling, but for the values that name the coupling", "program": "dft", "known_error": "In our tests on 31 oxides and halides of Zn, Cd, Ga, In, Ge, Sn or Sb, HSE06's gap was nearly always narrower than the measured one, by 0.55 eV on average."}, "notes": ["The change that spin–orbit coupling makes to the gap is from HSE06 made self-consistent with it."], "structure": {"cell": {"a": 10.676}, "sites": [["Cs", "8c", 0.25, 0.25, 0.25], ["Na", "4a", 0, 0, 0], ["Sb", "4b", 0.5, 0.5, 0.5], ["Cl", "24e", 0.2529, 0, 0]], "relaxed_in": "r²SCAN+rVV10", "starting_structure": "a calculated one from the Materials Project"}, "values": {"band_gap_eV": 3.88, "gap_type": "indirect", "valence_top_at": "W", "conduction_bottom_at": "L", "least_direct_gap_eV": 4.08, "least_direct_gap_at": "L", "band_gap_with_spin_orbit_eV": 3.79, "least_direct_gap_with_spin_orbit_eV": 3.99}, "ground_state": {"method": "r²SCAN+rVV10", "program": "dft", "energy_above_hull_meV_per_atom": 0, "band_gap_eV": 3.36, "band_gap_with_spin_orbit_eV": 3.26, "magnetic_order": "none"}, "run_times": {"this_property": ["HSE06 single point with band energies (10 atoms, 16 k-points, bands at 2 k-points): 5 s on 16 vCPUs (AMD EPYC 9R45).", "HSE06+SOC single point with band energies (10 atoms, 16 k-points, bands at 2 k-points): 46 s on 16 vCPUs (Intel Xeon 6975P-C).", "Together these used 14 vCPU-minutes."]}}